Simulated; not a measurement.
{"formula": "ZrCoCuAl", "space_group": "F-43m", "property": "orbital make-up of the electronic states", "method": {"name": "r²SCAN, with Löwdin's projections of the states", "program": "our DFT code", "known_error": "In our tests on 61 crystals, our DFT code and VASP agreed within 0.05 eV on a centre and 1 point on a share nine times in ten, but another choice of orbitals often changes a share by 10 to 60% of itself, and typically moves a centre by 0.1 eV, or by 0.3 for an early metal's d and 0.7 for a metal's p."}, "notes": ["Our DFT code projects the states on free atoms' orbitals, made orthogonal by Löwdin's method, and our own script averages over energy, so counts and shares are approximate.", "A shell's centre is the mean energy of the middle 80% of its filled states, over all its element's atoms, and its marks are the means around their 10% and 90% points. Its count includes its share of the bonds, so a formally empty shell has one too.", "Energies are from the Fermi level, and states are counted down to −12 eV, or −17 for Zr 4d and Al 3p. A shell may have gaps between its marks, so its centre is a mean and needn't be a level. Weight in a distant band can pull a mark far out, and the centre too.", "Densities of states are of both spins, and are converged to about 5%, except beside narrow peaks and in dips. Those at the Fermi level are averaged over about 0.1 eV, so beside a steep edge they take in its tail.", "The rest of the states lies in shells that aren't named, such as most elements' outer s, or in no orbital, as between the atoms. Most metals' empty p shells aren't projected on, so their neighbours' counts and shares take in part of that weight.", "The remaining notes are on the crystal's structure and ground state.", "r²SCAN puts the magnetic metals Cr, Fe and Co too low in energy beside many of their compounds, so one that has been made can seem unstable, most of all where that element is among its competing phases.", "r²SCAN can give a metal moments that are too large, or that the real one lacks, and can choose the wrong order."], "caution": "The crystal's structure or ground state is in some doubt; see the notes after the results.", "values": {"filled_shells": {"Zr 4d": {"electrons_per_atom": 3.4, "centre_eV": -2.64, "lower_mark_eV": -5.4, "upper_mark_eV": -0.6}, "Co 3d": {"electrons_per_atom": 7.8, "centre_eV": -2.27, "lower_mark_eV": -3.8, "upper_mark_eV": -1.1}, "Cu 3d": {"electrons_per_atom": 9.6, "centre_eV": -3.74, "lower_mark_eV": -4.5, "upper_mark_eV": -2.6}, "Al 3p": {"electrons_per_atom": 2.7, "centre_eV": -3.17, "lower_mark_eV": -5.7, "upper_mark_eV": -0.8}}, "states_at_the_fermi_level_per_eV_per_atom": 0.31, "mean_states_per_eV_per_atom_in_ranges_from_the_fermi_level": {"−1.5 to 0 eV": 0.65, "−0.3 to 0 eV": 0.43, "0 to 0.3 eV": 0.48, "0 to 1.5 eV": 0.38}, "shares_at_the_fermi_level_percent": {"Zr 4d": 41, "Co 3d": 26, "Cu 3d": 11, "Al 3p": 11, "the rest": 11}, "states_at_the_fermi_level_per_eV_per_atom_of_its_element": {"Zr 4d": 0.51, "Co 3d": 0.32, "Cu 3d": 0.14, "Al 3p": 0.13}}, "structure": {"cell": {"a": 6.166}, "sites": [["Zr", "4a", 0, 0, 0], ["Co", "4c", 0.25, 0.25, 0.25], ["Cu", "4d", 0.75, 0.75, 0.75], ["Al", "4b", 0.5, 0.5, 0.5]], "relaxed_in": "r²SCAN", "starting_structure": "a calculated one from the Open Quantum Materials Database"}, "ground_state": {"method": "r²SCAN", "program": "our DFT code", "energy_above_hull_meV_per_atom": 51, "magnetic_order": "antiferromagnetic"}, "notes_on_the_results": {"notes": ["Within 1.5 eV of the Fermi level the density of states, per eV and atom and averaged over about 0.1 eV, is highest (1.49) at the lower end of that range. Within 1.5 eV of the Fermi level it is lowest (0.18) at +0.70 eV.", "The remaining notes are on the crystal's structure and ground state.", "In its magnetic order, a distortion strains the crystal by up to 0.4% and shifts atoms by up to 0.02 Å, which is averaged out in the structure that is given."]}, "run_times": {"this_property": ["Our DFT code, r²SCAN single point with density of states (8 atoms, 10×10×10 k-mesh, 18×18×18 k-mesh for the density of states, spin-polarised): 66 s on 16 vCPUs (AMD EPYC)."]}}